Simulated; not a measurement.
{"property": "migration barrier, by several methods", "host": "GeO2", "host_structure": "α-quartz", "defect": "interstitial H", "charge": 1, "unpaired_electrons": 0, "definition": "The highest point of the lowest path that was found on which the guest can travel without end in at least one direction, counted from the defect's lowest form (a form is a relaxed local minimum), at a fixed charge and spin. As for diffusion in equilibrium, the path needn't pass through that form, though a guest that starts there has to get out of it first. The guest may take a host atom's site while that atom stays beside it (within 3.3 Å for the lowest form, unless the path has a lower one, and about 4.7 Å on the way, or 0.3 Å more in the larger cell). It leaves out the energy to form the defect, and any trapping at others. That path is r²SCAN's, for travel in all three dimensions. A rough first look in r²SCAN tried the charges +1 and −1. This one was taken as the lowest of those over part of the gap. It needn't be the stable one at a given Fermi level.", "in_every_method": "The structures are r²SCAN's, in fixed supercells on the host's r²SCAN lattice, and the other methods' values are at those. A method shares the doubts of those that it builds on. There is no zero-point, thermal or spin–orbit term, and the two functionals have no added dispersion term. The values are for supercells with no spin polarisation, and a state with opposite moments on two parts of the defect can be lower. A charged cell has a uniform background, and no correction, which would nearly cancel in a barrier.", "check_against_measurements": "The only measured barriers of interstitials in oxides were of H, Li and He in TiO₂, SnO₂ and In₂O₃. The methods agreed far better with each other than with those. The search can miss a lower form or path, which no later method would mend, and a measured barrier can include trapping or be along a harder direction.", "methods": [{"method": "r²SCAN", "program": "dft", "how": "Plane-wave PAW DFT, on the host's r²SCAN lattice, with the supercell fixed and all atoms free. Forms were relaxed from many starts and joined by climbing-image elastic bands, in r²SCAN at 420 eV, in 72 sites with one mean-value k-point. The search then went on from its low forms and hops in 243 sites with the Γ point. In all it took 82 relaxations and 55 bands in r²SCAN. r²SCAN's barrier is from single points on the deciding structures, at 520 eV with one mean-value k-point. Those runs were made earlier, and aren't among the times below.", "known_error": "It missed 5 measured barriers in oxides by 0.42 eV on average (at worst 1.16 too low).", "barrier_eV": 0.3}, {"method": "HSE06", "program": "dft", "how": "r²SCAN's value, plus the change from r²SCAN to HSE06 in self-consistent single points, in 72 sites at 520 eV with one mean-value k-point.", "known_error": "It missed 5 measured barriers in oxides by 0.44 eV on average (at worst 1.17 too low).", "barrier_eV": 0.31}, {"method": "RPA+ on r²SCAN's orbitals", "program": "dft", "how": "r²SCAN's value, plus the change from r²SCAN to exact exchange with random-phase correlation and a local short-range correction, evaluated once on r²SCAN's orbitals. That is for the whole cell of 72 sites at 500 eV, without the cores' correlation, at the one k-point (½, ½, 0).", "known_error": "It missed 5 measured barriers in oxides by 0.47 eV on average (at worst 1.16 too low). Another k-point moved its change by up to 0.24 eV in a test with a small gap, and by 0.03 or less in four others.", "barrier_eV": 0.39, "each_run_with_its_scf": ["15.8 minutes on 32 vCPUs, with 20 GiB", "18.1 minutes on 32 vCPUs, with 20 GiB"]}, {"method": "RPA+ on HSE06's orbitals", "program": "dft", "how": "HSE06's value, plus the change from HSE06 to exact exchange with random-phase correlation and a local short-range correction, evaluated once on HSE06's orbitals. That is for the whole cell of 72 sites at 500 eV, without the cores' correlation, at the one k-point (½, ½, 0).", "known_error": "It missed 5 measured barriers in oxides by 0.47 eV on average (at worst 1.16 too low). Other k-points moved its change by up to 0.05 eV in five hops in Si and Ge.", "barrier_eV": 0.38, "each_run_with_its_scf": ["15.8 minutes on 32 vCPUs, with 24 GiB", "18.0 minutes on 32 vCPUs, with 24 GiB"]}, {"method": "CCSD(T) embedded in RPA+", "program": "dft", "how": "The value in RPA+ on HSE06's orbitals, plus the change when coupled cluster with singles, doubles and perturbative triples replaces it for 24 electrons on and around 1 H and 3 O, in the same cell and at the same k-point. It keeps about 8 to 11 virtual natural orbitals for each occupied one, with an MP2 correction for more. The rest of the crystal stays in RPA+.", "known_error": "It missed 5 measured barriers in oxides by 0.46 eV on average (at worst 1.13 too low). A larger region or more virtual orbitals moved it by up to 0.03 eV in five simple closed-shell hops.", "barrier_eV": 0.38, "each_run_with_its_scf_and_rpa": ["27.8 minutes on 32 vCPUs, with 24 GiB", "32.6 minutes on 32 vCPUs, with 24 GiB"]}], "warnings_in_those_runs": {"correlation_precision": "With these settings, the correlated method runs partly below double precision."}, "structures": {"about": "r²SCAN's places in the smaller cell, in Å, of the atoms near the change, at the minimum and then at the saddle, where like atoms are paired by nearness. The saddle needn't lie beside the minimum, so the arrows needn't show a single hop, and an atom's periodic image may be nearer to the guest than the place that is shown. A star marks CCSD(T)'s region.", "unit_cell_ang": [[4.986, 0.0, 0.0], [-2.493, 4.318, 0.0], [0.0, 0.0, 5.677]], "supercell_ang": [[9.973, 0.0, 0.0], [-4.986, 8.637, 0.0], [0.0, 0.0, 11.354]], "atoms": ["H* 0.00 0.00 0.00 → 0.01 1.30 0.84", "O* 0.86 0.47 0.16 → 0.96 0.75 0.30", "O* -1.48 2.35 1.36 → -0.89 2.03 1.25", "O* -1.74 -0.96 -0.39 → -1.97 -1.00 -0.50", "Ge 2.08 -0.75 0.88 → 1.97 -0.63 0.90", "Ge -1.38 1.36 2.80 → -1.30 1.21 2.85", "Ge 1.11 1.81 -1.16 → 1.24 1.82 -1.16", "Ge -0.48 3.70 0.90 → -0.32 3.71 0.81", "O 0.57 3.27 -0.45 → 0.70 3.37 -0.56", "O 0.97 -1.97 1.38 → 0.88 -1.87 1.42", "O 0.29 1.14 3.27 → 0.30 0.94 3.44", "O 0.25 1.10 -2.47 → 0.33 1.13 -2.46", "O 0.35 -2.32 -1.53 → 0.28 -2.33 -1.53", "O -1.98 -0.19 2.29 → -1.99 -0.27 2.27", "Ge -1.30 -2.55 -1.02 → -1.37 -2.56 -1.03", "Ge -2.92 -0.61 0.88 → -2.99 -0.62 0.87", "O 0.50 4.12 2.27 → 0.52 4.12 2.27", "O -2.19 2.00 -1.54 → -2.14 2.01 -1.52", "O 3.06 -1.04 -0.51 → 2.94 -1.08 -0.47"]}, "run_times": ["r²SCAN single point, in the DFT code, 2 runs (73 atoms): 5 to 8 s each on 16 vCPUs (AMD EPYC).", "HSE06 single point, in the DFT code, 2 runs (73 atoms): 33 to 34 s each on 16 vCPUs (AMD EPYC).", "RPA+ single point on r²SCAN's orbitals, in the DFT code, 2 runs (73 atoms): 949 to 1,088 s each on 32 vCPUs (AMD EPYC).", "RPA+ single point on HSE06's orbitals, in the DFT code, 2 runs (73 atoms): 947 to 1,084 s each on 32 vCPUs (AMD EPYC).", "CCSD(T) within RPA+ single point on HSE06's orbitals, in the DFT code, 2 runs (73 atoms): 1,672 to 1,956 s each on 32 vCPUs (AMD EPYC)."]}